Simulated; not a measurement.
{"formula": "Hf3ZrGe2", "space_group": "Fmm2", "property": "plasma frequency and Fermi velocity", "method": {"name": "r²SCAN", "program": "The DFT code and BoltzTraP2 26.3.1", "known_error": "In our tests on 28 metals, its plasma frequencies missed the measured ones by 13% in the median and were mostly too high, most of all in the magnets Fe and FeSn, at 1.7 and 2.6 times the measured."}, "notes": ["BoltzTraP2 interpolated the bands from 2197 irreducible k-points. The sums over the Fermi surface are at 300 K, without spin–orbit coupling. The plasma frequency is Drude's, unscreened. All electrons are taken to have one mean free path λ, which isn't calculated. Correlations that make electrons heavier are left out."], "values": {"plasma_frequency_eV": 3.63, "rms_fermi_velocity_1e5_m_per_s": 4.81, "resistivity_times_mean_free_path_1e-16_ohm_m2": 19.6, "lowest_plasma_frequency_eV": 2.81, "highest_plasma_frequency_eV": 4.85, "resistivity_times_mean_free_path_along_best_axis_1e-16_ohm_m2": 11.5, "resistivity_times_mean_free_path_along_worst_axis_1e-16_ohm_m2": 31.0}, "structure": {"cell": {"a": 5.31, "b": 9.38, "c": 9.35}, "sites": [["Hf", "4a", 0, 0, 0], ["Hf", "8c", 0, 0.1558, 0.3454], ["Zr", "4a", 0, 0, 0.6897], ["Ge", "8b", 0.25, 0.25, 0.0951]], "relaxed_in": "r²SCAN", "starting_structure": "a calculated one from the Open Quantum Materials Database"}, "ground_state": {"method": "r²SCAN", "program": "dft", "energy_above_hull_meV_per_atom": 3, "magnetic_order": "none"}, "notes_on_the_results": {"notes": ["The plasma frequency is 4.85 eV along a, 2.84 along b and 2.81 along c, with a root mean square of 3.63. On their own k-mesh, these sums have 0.42 states per eV and atom at the Fermi level.", "The resistivity times λ is 11.5 × 10⁻¹⁶ Ω m² along a, 29.8 along b and 31.0 along c, with a harmonic mean of 19.6."]}, "run_times": {"this_property": ["r²SCAN single point with band energies (6 atoms, 360 k-points, bands at 115 k-points): 20 s on 4 vCPUs (AMD EPYC).", "r²SCAN single point with band energies, 6 runs (6 atoms, 360 k-points): from 14 s (bands at 313 k-points) to 41 s (bands at 2,197 k-points) on 16 vCPUs (AMD EPYC), summing to 2.2 min.", "BoltzTraP2, band interpolation and Boltzmann transport, 4 runs (6 atoms, 5 bands): from 4 s (115 irreducible k-points) to 41 s (2,197 irreducible k-points) on 4 vCPUs (AMD EPYC), summing to 56 s.", "Together these used 40 vCPU-minutes."]}}